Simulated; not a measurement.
{"formula": "Zr2Rh3Zn2", "space_group": "C2/m", "property": "plasma frequency and Fermi velocity", "method": {"name": "r²SCAN", "program": "The DFT code and BoltzTraP2 26.3.1", "known_error": "In our tests on 28 metals, its plasma frequencies missed the measured ones by 13% in the median and were mostly too high, most of all in the magnets Fe and FeSn, at 1.7 and 2.6 times the measured."}, "notes": ["BoltzTraP2 interpolated the bands from 488 irreducible k-points. The sums over the Fermi surface are at 300 K, without spin–orbit coupling. The plasma frequency is Drude's, unscreened. All electrons are taken to have one mean free path λ, which isn't calculated. Correlations that make electrons heavier are left out."], "structure": {"cell": {"a": 7.894, "b": 4.519, "c": 7.476, "beta": 121.08}, "sites": [["Zr", "4i", 0.2488, 0, 0.8292], ["Rh", "2a", 0, 0, 0], ["Rh", "4i", 0.461, 0, 0.2602], ["Zn", "4i", 0.1987, 0, 0.3985]], "relaxed_in": "r²SCAN", "starting_structure": "a calculated one from the Alexandria database"}, "values": {"plasma_frequency_eV": 3.83, "rms_fermi_velocity_1e5_m_per_s": 4.82, "resistivity_times_mean_free_path_1e-16_ohm_m2": 17.4, "lowest_plasma_frequency_eV": 3.71, "highest_plasma_frequency_eV": 3.95, "resistivity_times_mean_free_path_along_best_axis_1e-16_ohm_m2": 16.3, "resistivity_times_mean_free_path_along_worst_axis_1e-16_ohm_m2": 19.1}, "ground_state": {"method": "r²SCAN", "program": "dft", "energy_above_hull_meV_per_atom": 76, "magnetic_order": "none"}, "notes_on_the_results": {"notes": ["The plasma frequency is 3.95 eV at 18° from a, 3.84 along b and 3.71 at 18° from the normal to the ab plane, with a root mean square of 3.83. On their own k-mesh, these sums have 0.40 states per eV and atom at the Fermi level.", "The resistivity times λ is 16.3 × 10⁻¹⁶ Ω m² along b, 17.0 at 6° from [10−1] and 19.1 at 10° from [101], with a harmonic mean of 17.4."]}, "run_times": {"this_property": ["r²SCAN single point with band energies, 3 runs (7 atoms, 405 k-points): from 9 s (bands at 488 k-points) to 11 s (bands at 320 k-points) on 16 vCPUs (AMD EPYC), summing to 30 s.", "BoltzTraP2, band interpolation and Boltzmann transport, 2 runs (7 atoms, 3 bands): 4 s (172 irreducible k-points) and 4 s (488 irreducible k-points) on 4 vCPUs (Intel Xeon).", "Together these used 8.5 vCPU-minutes."]}}